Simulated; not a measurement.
{"formula": "Rb2NaHfOF5", "space_group": "I4mm", "property": "spin–orbit splittings at the band edges", "method": {"name": "r²SCAN with spin–orbit coupling", "program": "dft", "known_error": "In our tests on 11 semiconductors with no atom heavier than tellurium, r²SCAN's split-off energies were typically 5% under the measured ones (in Carrier and Wei, arXiv:cond-mat/0403409), while its gaps are usually too narrow, and its spin splittings have had only one test against measurement (Sakano et al., arXiv:1205.3005)."}, "notes": ["The bands, and so the gap, were made self-consistent with spin–orbit coupling, with no atom moved.", "The remaining notes are on the crystal's structure and ground state.", "The gap of a halide in r²SCAN is typically 25 to 35% too narrow, by our tests."], "structure": {"cell": {"a": 6.106, "c": 8.764}, "sites": [["Rb", "4b", 0, 0.5, 0], ["Na", "2a", 0, 0, 0.238], ["Hf", "2a", 0, 0, 0.7627], ["O", "2a", 0, 0, 0.975], ["F", "2a", 0, 0, 0.5114], ["F", "8c", 0.2356, 0.2356, 0.7387]], "relaxed_in": "r²SCAN", "starting_structure": "a calculated one from the Alexandria database"}, "values": {"r²SCAN_gap_without_the_coupling_eV": 5.68, "r²SCAN_gap_with_the_coupling_eV": 5.65, "valence_top_at": "Γ", "conduction_bottom_at": "Γ", "valence_spin_splitting_meV": 0, "valence_spin_splitting_coefficient_α_eV_Å": "under 0.05", "conduction_spin_splitting_meV": 0, "conduction_spin_splitting_coefficient_α_eV_Å": "under 0.05"}, "ground_state": {"method": "r²SCAN", "program": "dft", "energy_above_hull_meV_per_atom": 17, "magnetic_order": "none"}, "notes_on_the_results": {"notes": ["Without the coupling, neither edge is a threefold level that lies clear of the other bands, so no split-off energy is given.", "Spins at the valence edge: the band's two branches lie within 1 meV of each other. Near Γ they have no splitting that is linear in k, or one with a coefficient under 0.05 eV Å. The fit gives about 0.005, which is too small to be resolved here.", "Spins at the conduction edge: the band's two branches lie within 1 meV of each other. Near Γ they have no splitting that is linear in k, or one with a coefficient under 0.05 eV Å."]}, "run_times": {"this_property": ["r²SCAN+SOC single point with band energies (10 atoms, 75 k-points, with a search for the band edges over many further k-points): 54 s on 16 vCPUs (Intel Xeon)."]}}